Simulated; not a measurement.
{"step": "Rh(EtCp)(cod)* → Rh(EtCp)* + cod*", "covered_by": "(EtCp)*, 2 in the cell, or 1.1 a nm²", "abbreviations": {"EtCp": "ethylcyclopentadienyl, C7H9", "cod": "1,5-cyclooctadiene, C8H12"}, "face": "Rh(211)", "about": "Part of a network of reactions for the thermal atomic layer deposition of Rh on itself. The slab was cut from the crystal at rev-vdW-DF2's lattice (a = 3.811 Å), and is 8.4 Å thick, with its lowest 50% of atoms held. It has (111) terraces three atoms wide, between (100) steps. In rev-vdW-DF2's tests of this slab with Cl, CO and an adatom, a finer k-mesh than the energies' moved an energy of adsorption by up to 0.02 eV (1.3%), a wider cell (where the site was the same) by 0.006 eV (0.4%), and more held layers by 0.03 eV (1.7%), where the percentages are of those energies' mean size. The clean slab has no moment in rev-vdW-DF2, but r²SCAN+rVV10 has a magnetic state that is 2 meV an atom lower, which isn't used.", "method": "Plane-wave PAW DFT in our DFT code. rev-vdW-DF2 made the structures and vibrations, from starts that learned potentials proposed, and r²SCAN+rVV10, optB88-vdW and RPBE are single points on those structures. optB88-vdW is close kin to rev-vdW-DF2, so their agreement shows little. RPBE has no dispersion, so it binds large fragments too weakly, to the slab and to each other. A star marks what is adsorbed. Energies are electronic, with no zero-point energy unless they say so. PET-MAD ran with D3 dispersion. The slab is Rh120, with its lowest 60 atoms held, in a cell of 1.78 nm² by 27.5 Å, with a dipole correction. Its k-mesh is 2×2 shifted for structures and 2×2 shifted for energies, which are extrapolated from a Gaussian smearing of 0.2 eV. Each energy had a search for lower electronic states. rev-vdW-DF2's also tested for a magnet, and the other methods have spin only where it found one. In a bond or a structure the slab's atoms are marked (s) and the layer's (l), and z is from the slab's highest atom under the layer alone. Atoms count as bonded within 1.22 times the sum of their covalent radii plus 0.1 Å, and hollows of different stacking aren't told apart. Wavenumbers are with the slab held still, so by the reduced mass the stretch of a bond to one of its atoms is too low, by up to about half where that atom is much the lighter. The layer is held still too, so the stretch of a heavy atom's bond to one of its light atoms can be several times too low. The layer's copies are spectators, and whatever the equation names is added to them. Every structure has that same count, which stay whole on the slab but are arranged anew, and its energy is taken against the layer alone, as its own search arranged it, which needn't be the lowest way. What is added can squeeze the spectators into the rest of a small cell, which can cost more than on a wide face at this coverage. Only a metal atom that is added, bare or in a complex, may bond to spectators, and not if one of its ligands is their like. Any other bond to one counts as another species, and so as another step. Whether such a layer would form, or last at a process's temperature, isn't tested here. Each reactant and product is at its lowest found, in a cell of its own with the whole layer. But Rh(EtCp)(cod)* was sought by landing the free molecule, so a lower form may lie behind a barrier. A path may pass through such a form, and the values still count from the given one.", "the_layer_alone_in_rev-vdW-DF2": {"copies_by_their_bonds": {"C to 1 Rh (×5)": 2}}, "search": "The learned potential PET-MAD began 64 scans, tried tops in 224 further arrangements of the spectators, and refined the lowest. A further search put DFT's top on the clean face among the spectators. DFT tried only the lowest few paths, and a lower one may exist. Moves between sites, of the spectators too, are taken to be faster than the step.", "known_errors": ["Against 15 barriers of small molecules on Ru, Rh, Ir and NiAl, derived from measurements (three are those of functionals that match molecular beams, one of them RPBE), the mean absolute error was 0.41 eV (46% of the mean size) in rev-vdW-DF2, 0.50 (55%) in r²SCAN+rVV10, 0.35 (39%) in optB88-vdW and 0.16 (18%) in RPBE. On average rev-vdW-DF2 put the 7 from the gas 0.56 eV (77%) too low, the 5 splittings on the surface 0.29 eV (31%) too low and the 3 recombinations 0.28 eV (22%) too high. In rev-vdW-DF2, 29 differences between them of over 0.2 eV (0.87 on average) were 58% off, and 86% had the right sign. So rev-vdW-DF2 missed our pass mark (0.2 eV and 25%, with differences under 50% off and 85% right in sign). RPBE met it. Trends between faces are barely tested. No measured case had a halogen, a precursor or a large ligand, or was on Mo or a silicide.", "In all 26 whole reactions that were checked against tabulated enthalpies (of metal halides, carbonyls and RuO₄), all four methods put the way from the gaseous precursor to the film too far uphill, by a mean 1.6 to 1.9 eV a molecule (47% to 57% of the mean size). Their spread doesn't show this error, and how it's shared among the steps is unknown.", "That check is of clean faces. Among spectators only two values were checked, water's binding among O on Ru and CO's barrier to burning among O on Rh (with 0.44 of a layer, against the measured 0.5), and the mean absolute error was 0.18 eV (20% of the mean size) in rev-vdW-DF2, 0.33 (37%) in r²SCAN+rVV10, 0.18 (21%) in optB88-vdW and 0.27 (30%) in RPBE. These are too few for a pass.", "A lower arrangement may exist. A fragment that is no step's reactant has seldom had such a start.", "Of 161 random states and tops on covered faces, a search twice as long from another seed found one lower by over 0.1 eV for 29 (18%), by 1.12 eV at most, and only a higher one for 25. It found one for 1 of the 2 that had none.", "In 14 random cases with no spin in the narrower cells, VASP's r²SCAN+rVV10 gave the saddles' heights over their two ends within 0.008 eV of this program's on average (1.0% of their mean size), and 0.04 eV at worst."], "outcome": "The top is a saddle that was converged on DFT's forces, with a negative curvature along its mode. DFT relaxations from its two sides gave the structures before and after it. Those could stop at 0.05 eV/Å, so either may be a shelf and no true minimum. It's the highest point of a path of several stages, not all of which DFT followed. The reactants are still whole on both sides of this saddle, so it only changes how they're bound. A further search went on from there towards the products, and its top lies 0.34 eV lower in rev-vdW-DF2.", "top_above_the_reactants_eV": {"covered": {"rev-vdW-DF2": 0.15, "r²SCAN+rVV10": 0.02, "optB88-vdW": 0.34, "RPBE": 1.01, "range": "0.99 eV, 261% of their mean size (0.32 eV without RPBE)"}, "clean": {"rev-vdW-DF2": 0.43, "r²SCAN+rVV10": 0.47, "optB88-vdW": 0.45, "RPBE": 0.39}}, "top_above_the_free_molecule_eV": {"covered": {"rev-vdW-DF2": -2.49, "r²SCAN+rVV10": -3.09, "optB88-vdW": -2.47, "RPBE": 1.49, "range": "4.58 eV, 192% of their mean size (0.62 eV without RPBE)", "signs": "differ, but only by RPBE's"}, "clean": {"rev-vdW-DF2": -2.82, "r²SCAN+rVV10": -3.42, "optB88-vdW": -2.72, "RPBE": 0.7}}, "rise_of_the_top_from_the_clean_face_eV": {"rev-vdW-DF2": 0.33, "r²SCAN+rVV10": 0.33, "optB88-vdW": 0.25, "RPBE": 0.79, "range": "0.54 eV, 127% of their mean size (0.08 eV without RPBE)", "signs": "agree"}, "entrance": "PET-MAD pressed the molecule through the layer onto the slab and lifted it off in several ways, and DFT relaxed only the highest point of the lowest one or two, with the height of its centre held and springs that keep its bonds from stretching far, which can raise it. A point whose layer then moved by over 0.8 Å is passed over, so the easiest way in may be lower. It lay 5.3 Å from the slab, and at -0.18 eV against the free molecule in rev-vdW-DF2. So no clear barrier over the gas was seen, but the potential may hide one further in. The layer moved by up to 0.4 Å in that relaxation, so a point further in may lie higher.", "rates": {"about": "By transition-state theory, at kT/h over the highest in free energy of the top and the two sides, with no tunnelling, diffusion or count of equivalent paths. Where two fragments meet, a constant is per site, and is to be multiplied by both coverages. The adsorbate's atoms vibrate harmonically on a rigid slab, with imaginary modes and those under 50 cm⁻¹ raised to that, which understates the entropy of what is loosely bound. They leave out the layer's own vibrations and the entropy of its arrangements. The products apart have no energy here, so no rise to them is counted.", "°C": [200, 300, 400], "forward": {"rev-vdW-DF2_zero_point_change_to_the_top_eV": -0.1, "rev-vdW-DF2_prefactor_over_the_top_at_300_°C_per_s": "5.0e+11", "log10_rate_constant_per_s": {"rev-vdW-DF2": [11.1, 11.2, 11.3], "r²SCAN+rVV10": [12.4, 12.3, 12.2], "optB88-vdW": [9.1, 9.5, 9.9], "RPBE": [1.9, 3.6, 4.9], "range": [10.5, 8.7, 7.3], "range_without_RPBE": [3.3, 2.8, 2.3]}}, "from_the_gas": {"about": "Of an ideal gas that is trapped at every collision, and then either leaves or takes this step, on 15 sites a nm². It assumes a free way to where the path begins, which may be a ready hole in the layer, so the real chance may be orders of magnitude lower.", "collisions_per_site_and_s_at_10_Pa": [4600.0, 4200.0, 3900.0], "log10_chance_per_collision_if_the_way_in_is_free": {"rev-vdW-DF2": [0.0, 0.0, 0.0], "r²SCAN+rVV10": [0.0, 0.0, 0.0], "optB88-vdW": [0.0, 0.0, 0.0], "RPBE": [-21.6, -19.0, -17.2], "range": [21.6, 19.0, 17.2], "range_without_RPBE": [0.0, 0.0, 0.0]}}}, "in_rev-vdW-DF2": {"apart": {"Rh(EtCp)(cod)*": "Rh to 3 Rh; C to 1 Rh (×4)"}, "along_the_path": {"before": {"eV_against_the_top_on_the_structures_mesh": 0.0, "parting_Rh1–C18_Å": 2.21, "bonded": "Rh to 5 Rh; C to 1 Rh (×5); C to 2 Rh; H to 1 Rh (×2)"}, "top": {"eV_against_the_top_on_the_structures_mesh": 0.0, "parting_Rh1–C18_Å": 2.21, "bonded": "Rh to 5 Rh; C to 1 Rh (×5); C to 2 Rh; H to 1 Rh"}, "after": {"eV_against_the_top_on_the_structures_mesh": -0.4, "parting_Rh1–C18_Å": 2.13, "bonded": "Rh to 5 Rh; C to 1 Rh (×7)"}}, "at_the_top": {"bonds_to_the_slab_Å": {"Rh1–Rh(s)": [2.68, 2.69, 2.69, 2.7, 2.71], "C9–Rh(s)": [2.17], "C10–Rh(s)": [2.27, 2.42], "C12–Rh(s)": [2.04], "C14–Rh(s)": [2.23], "C28–Rh(s)": [2.1], "C30–Rh(s)": [2.31], "H31–Rh(s)": [1.93]}, "own_bonds_Å": {"C2–C6": 1.54, "C6–C9": 1.51, "C9–C10": 1.46, "C10–C12": 1.47, "C12–C14": 1.48, "Rh1–C16": 2.18, "C9–C16": 1.5, "C14–C16": 1.49, "Rh1–C18": 2.21, "Rh1–C20": 2.33, "C18–C20": 1.4, "C20–C22": 1.51, "C22–C25": 1.54, "C25–C28": 1.51, "Rh1–C30": 2.45, "C28–C30": 1.48, "C30–H31": 1.15, "C30–C32": 1.53, "C18–C35": 1.52, "C32–C35": 1.54}, "bader_charge_e": -0.35, "bader_charges_e": {"Rh1": 0.24, "C2": 0.02, "C6": 0.04, "C9": -0.05, "C10": -0.15, "C12": -0.1, "C14": -0.09, "C16": -0.08, "C18": -0.08, "C20": -0.08, "C22": 0.03, "C25": 0.05, "C28": -0.09, "C30": -0.17, "C32": 0.06, "C35": 0.04}, "work_function_eV": {"the_layer_alone": 4.28, "with_it": 3.69}, "wavenumbers_cm-1": "47i 72 83 93 101 110 120 136 152 162 180 186 197 210 218 237 251 281 302 323 325 337 348 372 446 459 515 556 562 578 614 623 669 730 738 746 761 767 776 786 808 815 836 841 866 872 896 919 933 936 942 950 959 992 1003 1014 1020 1034 1061 1098 1119 1130 1137 1148 1167 1178 1190 1205 1211 1239 1241 1249 1259 1273 1291 1295 1302 1307 1321 1334 1345 1352 1374 1394 1419 1420 1435 1443 1453 1474 2434 2612 2841 2844 2853 2856 2884 2887 2892 2929 2936 2949 2949 2958 2977 2982 2991 2999 3001 3039 3088", "to_the_nearest_spectators_Å": ["H3–H(l) 2.23", "H11–H(l) 2.27"], "structure_Å": "Rh1 0.00 0.00 0.94; C2 -0.01 4.21 3.48; H3 -0.84 4.86 3.80; H4 0.93 4.69 3.77; H5 -0.10 3.27 4.04; C6 -0.06 3.98 1.96; H7 -0.02 4.95 1.43; H8 -1.02 3.52 1.66; C9 1.06 3.09 1.47; C10 2.44 3.56 1.52; H11 2.68 4.58 1.91; C12 3.35 2.43 1.73; H13 4.18 2.50 2.45; C14 2.50 1.22 1.69; H15 2.89 0.34 2.22; C16 1.08 1.64 1.87; H17 0.70 1.54 2.90; C18 0.53 -0.79 2.94; H19 1.57 -0.49 3.07; C20 0.29 -1.95 2.19; H21 1.15 -2.38 1.66; C22 -0.75 -2.97 2.57; H23 -0.75 -3.78 1.79; H24 -0.37 -3.49 3.47; C25 -2.20 -2.51 2.83; H26 -2.86 -3.38 2.68; H27 -2.33 -2.21 3.89; C28 -2.67 -1.39 1.92; H29 -3.77 -1.41 1.78; C30 -2.16 -0.02 2.11; H31 -3.00 0.71 1.84; C32 -1.64 0.46 3.46; H33 -2.47 0.39 4.19; H34 -1.40 1.53 3.37; C35 -0.42 -0.30 4.02; H36 0.13 0.38 4.70; H37 -0.74 -1.15 4.64; Rh(s) -0.15 1.44 -1.36; Rh(s) 0.40 -1.20 -1.45; Rh(s) 2.25 0.57 -0.43; Rh(s) -2.34 1.00 0.04; Rh(s) -1.88 -1.65 0.00; Rh(s) 1.69 3.24 -0.60; Rh(s) 3.60 4.99 -0.05; Rh(s) 4.22 2.33 -0.11; H(l) -2.50 5.66 2.55; H(l) 1.62 6.57 2.13"}}, "notes": ["On the clean face, the reactants are still whole on both sides of the saddle, so it only changes how they're bound.", "In RPBE the reactant lies above the free molecule at this structure, so barriers and rates from that state mean little there."], "doubts": ["Some of these results are doubtful; see the notes after them."], "notes_on_the_results": {"doubts": ["Rh(EtCp)(cod)* has a ring that lies on the surface, and holds its Rh by only one carbon, so it's well on the way to splitting.", "Rh(EtCp)(cod)* on the clean face has a ring that lies on the slab, and holds its Rh by only one carbon, so it's well on the way to splitting.", "In rev-vdW-DF2 1 of 5 starts of Rh(EtCp)(cod)* on the clean face didn't stay as they were. The lowest of those became Rh(cod)* + (EtCp)*, 1.08 eV below the given state, which may be short-lived."]}, "run_times": ["a search for a fragment's layers with the learned potential PET-MAD (280 atoms): 9,642 s on 16 vCPUs (AMD EPYC).", "anneals by molecular dynamics, and relaxations with a learned potential, and not DFT (152 atoms): 129 s on one shared H100.", "relaxations with a learned potential, and not DFT (152 atoms): 2 s on one shared H100.", "rev-vdW-DF2 relaxation of a slab in our DFT code, 4 runs (152 atoms): 391 to 1,142 s each on 16 vCPUs (AMD EPYC).", "rev-vdW-DF2 single point on a slab in our DFT code, with a search for lower electronic states, 4 runs (152 to 189 atoms): 90 to 1,671 s each on 16 vCPUs (AMD EPYC, Intel Xeon).", "a search for a fragment's poses with the learned potential PET-MAD (157 atoms): 3,440 s on 16 vCPUs (AMD EPYC).", "a search for a step's saddles with the learned potential PET-MAD, 4 runs (157 to 189 atoms): 1,840 to 10,896 s each on 16 vCPUs (AMD EPYC, Intel Xeon).", "a search for a fragment's poses among spectators with the learned potential PET-MAD (189 atoms): 3,659 s on 16 vCPUs (Intel Xeon).", "rev-vdW-DF2 search for a saddle and its ends in our DFT code, with the learned potential PET-MAD choosing the steps, 3 runs (189 atoms): 2,570 to 12,982 s each on 16 vCPUs (Intel Xeon).", "r²SCAN+rVV10 single point on a slab in our DFT code, with a search for lower electronic states, 2 runs (152 to 189 atoms): 370 to 420 s each on 16 vCPUs (AMD EPYC, Intel Xeon).", "optB88-vdW single point on a slab in our DFT code, with a search for lower electronic states, 2 runs (152 to 189 atoms): 146 to 181 s each on 16 vCPUs (AMD EPYC, Intel Xeon).", "RPBE single point on a slab in our DFT code, with a search for lower electronic states, 2 runs (152 to 189 atoms): 104 to 195 s each on 16 vCPUs (AMD EPYC, Intel Xeon).", "rev-vdW-DF2 force constants of an adsorbate by finite differences in our DFT code, 7 runs (189 atoms): 2,068 to 6,777 s each on 16 vCPUs (AMD EPYC, Intel Xeon)."]}